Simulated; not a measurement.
{"material": "amorphous SiO₂/largely crystalline HfO₂ with an oxide layer of 75% V and 25% Ca", "family": "dipole layers between amorphous silica and largely crystalline hafnia", "design": {"dopant": "Ca", "codopant": "V", "share": 75}, "added_cations_1e14_per_cm2": {"Ca": 1.81, "V": 5.44}, "method": "Learned potentials made this structure. NEP89 quenched the two films, and PET-MAD relaxed them, and then, with every mass set to 25 u, melted the middle of the stack at 5000 K, held it at 3200 K for 4.5 ps, cooled it to 1400 K in 9 ps and then to 100 K, and relaxed it. r²SCAN at 500 eV (PAW, Γ point, dipole correction) then relaxed it for up to 12 steps, towards 0.12 eV/Å. Atoms tagged 0 stayed where the potentials put them, and those tagged 2 moved as one body. The undoped stacks' and crystalline oxides' values were calculated beforehand in the DFT code, with the same PAW files. A threshold shift is the vacuum step of a blank, which is the same stack with a layer of HfO₂, less this stack's.", "check_against_measurements": "This method missed its check: for six elements, differences between mean shifts were 0.32 V off, where 0.25 was allowed and predicting no change gives 0.44. That supports a large change's direction, and not its size. The other quantities are unchecked. No measured shift was compared for Ca. No measured shift was compared for V.", "limits": "There is no silicon channel, gate metal or fixed charge, and the layer was put at the interface by hand. The potentials have no explicit long-range electrostatics. PET-MAD's energies favour large dipoles more than r²SCAN's do, so it probably exaggerates differences between layers. The slab's free faces can set its gap. The melt's height is fixed by an assumed volume for each oxide, which the added thickness mostly repeats.", "note": "This is one small glass. Its step scatters from glass to glass by 0.6 to 1.2 V, depending on the layer, so only the mean of many is a prediction. A state's shares are as the DFT code divides it among the atoms, and another division would give other shares.", "zero_of_the_shifts": "The blank only adds HfO₂ to HfO₂, which should shift nothing, yet its vacuum step lies 0.26 ± 0.05 V from that of the stack with no layer, for an unknown cause. So the zero of these shifts is unsure by about that much, and those from the blank were mostly more negative than the measured ones.", "threshold_shift_of_all_cells_V": {"mean": -0.392, "standard_error": 0.072, "cells": 125, "mean_from_the_stack_with_no_layer": -0.116}, "r2SCAN": {"vacuum_step_hafnia_less_silica_eV": -1.283, "slab_gap_eV": 1.93, "highest_filled_state_shares": {"O": 0.95, "Si": 0.0, "Hf": 0.04, "Ca": 0.0, "V": 0.0}, "lowest_empty_state_shares": {"O": 0.23, "Si": 0.0, "Hf": 0.02, "Ca": 0.0, "V": 0.74}, "threshold_shift_V": -0.21, "largest_force_left_eV_per_angstrom": 0.114, "dopants": {"Ca": {"effective_coordination_number": 5.11, "oxygen_bond_angstrom": 2.335, "share_of_its_oxygens_on_Si": 0.09, "share_of_its_oxygens_on_Hf": 0.64}, "V": {"effective_coordination_number": 3.7, "oxygen_bond_angstrom": 1.72, "share_of_its_oxygens_on_Si": 0.16, "share_of_its_oxygens_on_Hf": 0.6}}, "Si_O_Si_bridges": 46, "oxygens_on_one_Si": 4, "O_O_bonds": 0}, "HSE06_on_that_structure": {"vacuum_step_hafnia_less_silica_eV": -1.337, "slab_gap_eV": 3.1}, "structure_from_the_learned_potentials": {"cell_angstrom": [10.5, 10.5, 30.0], "elements": "O Si Si O O Si Si O O Si O O Si O O O O O Si O O O O O O O O O Si O O Si O O O Si Si O O O Si O O O Si O O Si O O Si Si Si O Si O O O O Si O O Si Si Si O Si Si O O O O Hf Hf O Hf Hf O O O Hf Hf O O O O O O O O O O Hf O O O Hf Hf Hf O O O O O O Hf O Hf O O O O O O O O O Hf Hf Hf O O O Hf O O O Hf O O Hf Hf Hf O O Hf O O Hf O O Hf O Hf Ca V V O O O O O V O O Ca O O V O O O V O O O O O V", "tags": "1000101111101001001100001010101011101111000010000101110001101010001001101211121122121222121222211212211122211212112222212111111212112122221111221111111111111111111111111", "positions_angstrom": [[10.193, 0.085, 10.075], [2.773, 7.508, 6.265], [5.548, 6.995, 7.069], [3.584, 1.217, 8.01], [2.476, 1.987, 10.357], [3.217, 6.475, 8.775], [10.348, 5.02, 10.803], [4.863, 2.967, 13.39], [4.038, 10.386, 10.318], [4.503, 10.036, 11.843], [8.424, 2.451, 9.402], [2.497, 7.604, 7.864], [3.656, 1.914, 13.651], [8.548, 8.969, 6.107], [0.393, 4.509, 6.844], [0.089, 9.214, 12.285], [6.854, 7.806, 7.581], [10.115, 5.268, 9.206], [3.761, 1.324, 9.616], [4.367, 8.444, 12.024], [9.142, 8.653, 8.677], [6.147, 5.694, 6.307], [2.276, 0.732, 5.878], [8.913, 0.657, 7.644], [1.145, 4.084, 11.123], [10.33, 0.14, 5.5], [0.394, 1.55, 11.965], [8.212, 4.478, 7.551], [10.122, 0.155, 11.703], [4.796, 1.503, 5.728], [9.158, 4.122, 11.414], [2.027, 4.667, 6.797], [3.124, 6.719, 10.36], [8.619, 0.209, 12.267], [5.087, 2.204, 9.935], [0.05, 9.358, 9.098], [5.469, 3.769, 9.742], [3.657, 0.454, 12.891], [6.028, 10.412, 12.182], [1.96, 7.613, 12.461], [6.69, 4.342, 7.008], [7.545, 0.778, 5.384], [4.416, 7.71, 6.113], [2.776, 3.269, 6.388], [7.274, 0.643, 11.52], [5.593, 3.934, 8.15], [2.401, 5.958, 5.829], [9.656, 5.201, 7.659], [9.346, 6.672, 7.048], [7.25, 2.255, 11.72], [8.824, 0.057, 6.112], [1.586, 2.585, 11.587], [0.652, 7.877, 11.565], [0.888, 8.305, 10.007], [1.202, 10.078, 6.205], [2.55, 5.073, 8.285], [4.798, 6.534, 8.429], [10.351, 6.466, 11.532], [4.46, 4.451, 10.814], [6.364, 1.635, 6.141], [6.895, 4.34, 10.213], [6.475, 1.238, 7.723], [7.988, 3.297, 10.732], [3.366, 1.736, 6.494], [7.773, 1.135, 8.706], [0.888, 9.844, 7.795], [3.39, 7.164, 11.903], [8.456, 7.984, 7.373], [6.737, 3.186, 5.896], [1.199, 10.329, 19.182], [7.317, 0.205, 9.946], [1.851, 8.677, 5.612], [4.622, 3.401, 20.457], [4.539, 2.185, 24.19], [2.567, 1.958, 20.309], [7.958, 3.235, 20.577], [1.052, 8.622, 20.518], [2.788, 1.037, 24.615], [7.99, 1.954, 18.768], [9.905, 10.49, 17.107], [2.786, 10.102, 23.087], [6.291, 10.101, 23.086], [7.525, 4.628, 16.466], [4.539, 3.438, 22.609], [10.456, 0.502, 14.524], [6.291, 8.728, 24.556], [9.789, 8.727, 24.567], [8.05, 8.69, 22.604], [4.342, 7.309, 18.731], [2.786, 6.289, 24.616], [6.353, 9.867, 20.877], [4.539, 0.713, 22.8], [9.786, 4.847, 23.092], [8.038, 5.966, 22.796], [6.29, 1.036, 24.614], [9.834, 7.344, 20.785], [7.994, 8.446, 20.471], [4.538, 7.436, 24.187], [2.927, 5.894, 19.114], [1.03, 8.69, 22.604], [8.041, 3.44, 22.607], [9.757, 9.879, 20.831], [2.669, 7.301, 20.617], [0.053, 2.542, 18.477], [1.038, 0.717, 22.798], [2.785, 4.849, 23.094], [4.537, 5.963, 22.801], [0.916, 3.341, 20.429], [6.284, 4.512, 20.975], [6.29, 3.478, 24.562], [4.644, 2.016, 18.863], [8.041, 0.716, 22.795], [8.372, 7.346, 18.687], [8.745, 2.245, 15.822], [1.037, 3.438, 22.611], [2.784, 8.729, 24.555], [6.288, 6.288, 24.614], [8.041, 2.183, 24.189], [6.288, 4.85, 23.091], [8.459, 8.702, 17.048], [4.54, 8.688, 22.604], [2.766, 1.054, 17.647], [4.468, 4.676, 18.938], [6.239, 0.673, 19.22], [0.775, 7.567, 18.678], [9.968, 7.606, 16.264], [9.751, 2.045, 20.788], [8.04, 7.436, 24.187], [7.981, 9.931, 15.467], [9.784, 3.475, 24.565], [9.74, 0.75, 19.208], [8.899, 3.433, 17.432], [1.035, 7.436, 24.188], [2.825, 4.476, 20.933], [9.785, 6.284, 24.616], [9.789, 10.098, 23.089], [9.788, 1.032, 24.616], [1.036, 5.964, 22.8], [4.54, 8.384, 20.418], [9.767, 4.597, 20.978], [2.781, 9.822, 20.966], [9.783, 5.928, 19.33], [2.788, 3.478, 24.566], [1.038, 2.183, 24.193], [6.27, 6.025, 18.445], [4.532, 1.819, 16.924], [2.875, 0.569, 19.317], [1.058, 4.941, 19.214], [6.295, 2.023, 20.709], [2.045, 8.632, 16.436], [6.325, 7.365, 20.468], [8.176, 4.57, 19.055], [1.153, 7.372, 16.955], [8.932, 5.69, 14.439], [2.22, 6.078, 17.064], [1.74, 0.214, 15.835], [5.858, 0.772, 17.075], [6.376, 5.074, 12.722], [8.542, 5.943, 15.942], [9.851, 5.235, 17.183], [3.536, 1.518, 15.229], [5.036, 3.271, 16.578], [4.909, 4.568, 12.554], [2.388, 2.709, 12.998], [7.967, 9.862, 18.812], [3.872, 5.966, 12.884], [7.34, 7.28, 16.267], [4.409, 10.057, 19.174], [9.202, 0.616, 15.583]]}, "structure_after_r2SCAN": {"cell_angstrom": [10.5, 10.5, 30.0], "elements": "O Si Si O O Si Si O O Si O O Si O O O O O Si O O O O O O O O O Si O O Si O O O Si Si O O O Si O O O Si O O Si O O Si Si Si O Si O O O O Si O O Si Si Si O Si Si O O O O Hf Hf O Hf Hf O O O Hf Hf O O O O O O O O O O Hf O O O Hf Hf Hf O O O O O O Hf O Hf O O O O O O O O O Hf Hf Hf O O O Hf O O O Hf O O Hf Hf Hf O O Hf O O Hf O O Hf O Hf Ca V V O O O O O V O O Ca O O V O O O V O O O O O V", "tags": "1000101111101001001100001010101011101111000010000101110001101010001001101211121122121222121222211212211122211212112222212111111212112122221111221111111111111111111111111", "positions_angstrom": [[10.19, 0.094, 10.058], [2.773, 7.508, 6.265], [5.548, 6.995, 7.069], [3.584, 1.217, 8.01], [2.43, 2.015, 10.286], [3.217, 6.475, 8.775], [10.308, 5.05, 10.8], [4.841, 2.955, 13.387], [3.985, 10.396, 10.321], [4.461, 10.051, 11.841], [8.428, 2.442, 9.416], [2.497, 7.604, 7.864], [3.582, 1.961, 13.595], [8.548, 8.969, 6.107], [0.393, 4.509, 6.844], [0.136, 9.26, 12.291], [6.854, 7.806, 7.581], [10.115, 5.268, 9.206], [3.737, 1.333, 9.609], [4.313, 8.465, 12.04], [9.142, 8.653, 8.677], [6.147, 5.694, 6.307], [2.276, 0.732, 5.878], [8.913, 0.657, 7.644], [1.111, 4.123, 11.078], [10.33, 0.14, 5.5], [0.373, 1.581, 11.929], [8.212, 4.478, 7.551], [10.112, 0.173, 11.681], [4.796, 1.503, 5.728], [9.133, 4.137, 11.423], [2.027, 4.667, 6.797], [3.127, 6.716, 10.363], [8.599, 0.156, 12.21], [5.066, 2.202, 9.949], [0.05, 9.358, 9.098], [5.459, 3.764, 9.742], [3.619, 0.487, 12.878], [5.992, 10.415, 12.157], [1.927, 7.57, 12.462], [6.69, 4.342, 7.008], [7.545, 0.778, 5.384], [4.416, 7.71, 6.113], [2.776, 3.269, 6.388], [7.25, 0.621, 11.496], [5.593, 3.934, 8.15], [2.401, 5.958, 5.829], [9.656, 5.201, 7.659], [9.346, 6.672, 7.048], [7.254, 2.232, 11.725], [8.824, 0.057, 6.112], [1.548, 2.623, 11.507], [0.636, 7.894, 11.568], [0.892, 8.314, 10.012], [1.202, 10.078, 6.205], [2.55, 5.073, 8.285], [4.798, 6.534, 8.429], [10.296, 6.502, 11.52], [4.455, 4.45, 10.819], [6.364, 1.635, 6.141], [6.888, 4.322, 10.215], [6.475, 1.238, 7.723], [7.98, 3.286, 10.742], [3.366, 1.736, 6.494], [7.773, 1.135, 8.706], [0.888, 9.844, 7.795], [3.37, 7.162, 11.907], [8.456, 7.984, 7.373], [6.737, 3.186, 5.896], [0.602, 10.739, 19.066], [7.291, 0.196, 9.924], [1.851, 8.677, 5.612], [4.036, 3.842, 20.341], [3.929, 2.602, 24.073], [1.953, 2.383, 20.159], [7.36, 3.68, 20.456], [0.449, 9.026, 20.408], [2.178, 1.453, 24.497], [7.413, 2.405, 18.658], [9.352, 10.894, 17.031], [2.175, 10.519, 22.97], [5.681, 10.518, 22.968], [7.003, 5.04, 16.28], [3.928, 3.855, 22.491], [10.051, 0.83, 14.457], [5.68, 9.145, 24.438], [9.178, 9.144, 24.449], [7.439, 9.107, 22.486], [3.714, 7.75, 18.616], [2.176, 6.706, 24.498], [5.749, 10.289, 20.767], [3.928, 1.13, 22.682], [9.176, 5.264, 22.974], [7.428, 6.383, 22.678], [5.679, 1.453, 24.496], [9.233, 7.768, 20.677], [7.393, 8.88, 20.353], [3.928, 7.852, 24.07], [2.324, 6.316, 19.017], [0.42, 9.106, 22.486], [7.43, 3.857, 22.489], [9.154, 10.303, 20.707], [2.067, 7.725, 20.53], [-0.529, 2.997, 18.41], [0.427, 1.134, 22.681], [2.175, 5.266, 22.976], [3.927, 6.38, 22.683], [0.3, 3.766, 20.313], [5.684, 4.951, 20.854], [5.68, 3.894, 24.444], [4.075, 2.457, 18.753], [7.43, 1.133, 22.678], [7.788, 7.799, 18.564], [8.387, 2.673, 15.708], [0.427, 3.855, 22.494], [2.174, 9.146, 24.438], [5.678, 6.705, 24.496], [7.43, 2.6, 24.071], [5.678, 5.266, 22.973], [7.844, 9.154, 16.916], [3.929, 9.105, 22.486], [2.218, 1.444, 17.508], [3.872, 5.108, 18.816], [5.658, 1.109, 19.135], [0.202, 7.981, 18.559], [9.346, 8.024, 16.174], [9.148, 2.462, 20.696], [7.43, 7.852, 24.069], [7.505, 10.389, 15.309], [9.174, 3.892, 24.448], [9.136, 1.182, 19.11], [8.324, 3.875, 17.304], [0.425, 7.853, 24.07], [2.237, 4.897, 20.811], [9.175, 6.701, 24.498], [9.178, 10.514, 22.971], [9.178, 1.449, 24.499], [0.426, 6.381, 22.682], [3.928, 8.817, 20.305], [9.134, 5.019, 20.859], [2.178, 10.253, 20.843], [9.165, 6.356, 19.223], [2.178, 3.895, 24.449], [0.427, 2.599, 24.076], [5.66, 6.478, 18.312], [4.018, 2.195, 16.853], [2.25, 0.98, 19.194], [0.443, 5.392, 19.15], [5.712, 2.459, 20.617], [1.462, 8.93, 16.317], [5.722, 7.806, 20.32], [7.565, 5.019, 18.921], [0.542, 7.701, 16.848], [8.437, 6.203, 14.32], [1.604, 6.408, 16.979], [1.363, 0.502, 15.661], [5.38, 1.185, 17.019], [6.366, 5.028, 12.704], [7.998, 6.41, 15.817], [9.288, 5.68, 17.078], [3.252, 1.653, 15.15], [4.457, 3.653, 16.42], [4.883, 4.566, 12.561], [2.378, 2.787, 12.885], [7.367, 10.302, 18.704], [3.88, 5.978, 12.891], [6.752, 7.715, 16.131], [3.807, 10.496, 19.072], [8.769, 1.025, 15.476]]}, "run_times": ["melt and quench of 2 cells with the learned potential PET-MAD, 64 runs (169 atoms): 3,159 to 12,857 s each on 4 vCPUs (AMD EPYC, Intel Xeon).", "r²SCAN relaxation, 128 runs (169 atoms): 112 to 1,063 s each on 16 vCPUs (AMD EPYC, Intel Xeon).", "HSE06 single point, 4 runs (169 atoms): 953 to 1,256 s each on 16 vCPUs (AMD EPYC, Intel Xeon)."]}